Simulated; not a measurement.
{"fragment": "N(CH3)2", "formula": "C2H6N", "face": "tetragonal MoSi₂(110)", "about": "Part of a network of reactions for the thermal atomic layer deposition of MoSi2 on itself. The slab was cut from the crystal at rev-vdW-DF2's lattice (a = 3.215, c = 7.867 Å), and is 6.8 Å thick, with its lowest 50% of atoms held and Mo and Si outermost. In rev-vdW-DF2 its surface energy is 8% above that of the lowest face that was tried, (112), at chemical potentials midway between those of the film's equilibria with its two neighbouring solids. In rev-vdW-DF2's tests of this slab with Cl, CO and an adatom, a finer k-mesh than the energies' moved an energy of adsorption by up to 0.005 eV (0.2%), a wider cell (where the site was the same) by 0.007 eV (0.3%), and more held layers by 0.04 eV (2.1%), where the percentages are of those energies' mean size. The film is taken to be this form of the crystal, though it may grow in another, or be amorphous.", "method": "Plane-wave PAW DFT. rev-vdW-DF2 made the structures and vibrations, from starts that learned potentials proposed, and r²SCAN+rVV10, optB88-vdW and RPBE are single points on those structures. optB88-vdW is close kin to rev-vdW-DF2, so their agreement shows little, and RPBE has no dispersion, so it binds large fragments too weakly. A star marks what is adsorbed. Each fragment is alone in its cell on a clean face, where a film that grows is crowded and rough. Energies are electronic, with no zero-point energy unless they say so. The slab is Mo28Si56, with its lowest 42 atoms held, in a cell of 1.25 nm² by 25 Å, with a dipole correction. Its k-mesh is 2×2 shifted for structures and 3×3 for energies, which are extrapolated from a Gaussian smearing of 0.2 eV. Each energy had a search for lower electronic states. rev-vdW-DF2's also tested for a magnet, and the other methods have spin only where it found one. Free molecules and solids were relaxed in rev-vdW-DF2 too, in cells and meshes of their own, and each method has one cutoff for them and the slab. Atoms count as bonded within 1.22 times the sum of their covalent radii plus 0.1 Å, and hollows of different stacking aren't told apart. Wavenumbers are with the slab held still, so by the reduced mass the stretch of a bond to one of its atoms is too low, by up to about half where that atom is much the lighter.", "search": "The learned potential PET-MAD relaxed 112 starts, which were made by docking it at random sites. It then tried 64 changes to the lowest. Another learned potential relaxed 144 more starts. DFT relaxed 5 of the proposed structures.", "known_errors": ["Against 9 binding energies of H, O and small molecules on Ru, Rh and Ir, derived from measurements, the mean absolute error was 0.33 eV (29% of the mean size) in rev-vdW-DF2, 0.49 (43%) in r²SCAN+rVV10, 0.33 (29%) in optB88-vdW and 0.29 (25%) in RPBE. In rev-vdW-DF2, all of them were too strong. RPBE's error is mostly that of NH₃ and two alkanes, which it binds too weakly or not at all. In rev-vdW-DF2, 7 differences between them of over 0.2 eV (0.61 on average) were 25% off, and 100% had the right sign. So rev-vdW-DF2 missed our pass mark (0.2 eV and 25%, with differences under 50% off and 85% right in sign). Trends between faces are barely tested. No measured case had a halogen, a precursor or a large ligand, or was on Mo or a compound.", "A random 75 early fragments were searched again, about three times as hard and from another seed. In rev-vdW-DF2 that found a state over 0.1 eV lower (3% of a mean formation energy) in 6 of them, by at most 0.8 eV. The larger ones among them had had about 50 to 65 starts on PET-MAD, where later ones have 112."], "first_starts_that_became_something_else_on_PET-MAD": {"CH3NCH2* + H*": 5}, "formation_energy_eV": {"reaction": "2 CH4(g) + NH3(g) → N(CH3)2* + 2.5 H2(g)", "rev-vdW-DF2": 1.07, "r²SCAN+rVV10": 1.37, "optB88-vdW": 1.0, "RPBE": 2.19, "range": "1.19 eV, 85% of their mean size (0.37 eV without RPBE)", "signs": "agree"}, "in_rev-vdW-DF2": {"bonded": "N to 1 Mo", "bonds_to_the_slab_Å": {"N5–Mo(s)": [2.02]}, "own_bonds_Å": {"C1–H2": 1.1, "C1–H3": 1.11, "C1–H4": 1.11, "C1–N5": 1.45, "N5–C6": 1.45, "C6–H7": 1.1, "C6–H8": 1.11, "C6–H9": 1.11}, "bader_charge_e": -0.35, "bader_charges_e": {"C1": 0.33, "H2": -0.0, "H3": 0.01, "H4": 0.0, "N5": -1.02, "C6": 0.33, "H7": -0.0, "H8": 0.0, "H9": 0.01}, "work_function_eV": {"clean": 4.45, "with_it": 4.11}, "d_band_centre_of_the_bonded_atoms_when_clean_eV": -0.11, "largest_move_of_a_slab_atom_Å": 0.21, "wavenumbers_cm-1": "51 62 85 124 129 271 304 348 549 934 1012 1038 1086 1124 1190 1371 1392 1402 1421 1425 1439 2843 2849 2914 2916 2974 2975", "poses_and_their_eV_above_it_on_the_structures_mesh": [["N to 1 Mo", 0.0], ["N to 1 Mo and 1 Si", 0.02], ["N to 1 Mo and 1 Si", 0.08]], "structure_Å": "C1 0.00 0.00 2.95; H2 -0.82 0.53 2.44; H3 -0.37 -1.02 3.21; H4 0.21 0.53 3.89; N5 1.19 -0.08 2.12; C6 2.33 -0.45 2.95; H7 3.28 -0.27 2.43; H8 2.34 0.13 3.89; H9 2.29 -1.53 3.21; Mo(s) 1.20 -0.02 0.10"}, "run_times": ["a search for a fragment's poses with the learned potential PET-MAD (93 atoms): 486 s on 16 vCPUs (AMD EPYC).", "relaxations with a learned potential, and not DFT (93 atoms): 26 s on one shared H100.", "rev-vdW-DF2 relaxation of a slab, 6 runs (84 to 93 atoms): 23 to 366 s each on 16 vCPUs (AMD EPYC, Intel Xeon).", "rev-vdW-DF2 single point on a slab, with a search for lower electronic states, 4 runs (84 to 93 atoms): 23 to 554 s each on 16 vCPUs (AMD EPYC, Intel Xeon).", "r²SCAN+rVV10 single point on a slab, with a search for lower electronic states, 2 runs (84 to 93 atoms): 89 to 141 s each on 16 vCPUs (AMD EPYC).", "optB88-vdW single point on a slab, with a search for lower electronic states, 2 runs (84 to 93 atoms): 34 to 40 s each on 16 vCPUs (AMD EPYC).", "RPBE single point on a slab, with a search for lower electronic states, 2 runs (84 to 93 atoms): 36 to 37 s each on 16 vCPUs (AMD EPYC).", "rev-vdW-DF2 force constants of an adsorbate by finite differences in the DFT code, 2 runs (93 atoms): 1,622 to 2,311 s each on 16 vCPUs (Intel Xeon)."]}